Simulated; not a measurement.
{"formula": "LaAlO3", "space_group": "Imma", "property": "surface energy and band edges", "of": {"face": "(1 1 0)", "termination": "half a plane of LaO3, with Al at 1.05 Å beneath it as cut"}, "method": {"name": "r²SCAN on a slab, with HSE06 for the band edges that are marked so", "program": "dft", "known_error": "In our tests on ten faces, ionisation energies were on average 0.4 eV off in HSE06 and 0.8 in r²SCAN, and up to 1.1 and 1.7 too low (MgO), and seven faces' affinities 0.3 and 0.4 eV off on average, and up to 0.9 and 1.2; the surface energy is untested."}, "notes": ["The band edges are the crystal's own, and leave out the face's states in the gap.", "The cut leaves half of one plane on each side, and a face that ends in a whole plane can have very different values.", "The cut breaks 32.1 La–O (2.58 to 2.78 Å) and 12.0 Al–O (1.90 Å) bonds per nm², for the two new faces together.", "The slab is bare and stoichiometric. A learned potential (PET-OMat) chose its cut and starting positions, from which r²SCAN relaxed it, with its middle held. A reconstruction may have been missed.", "The remaining notes are on the crystal's structure and ground state.", "The gap in r²SCAN is typically 20 to 30% too narrow, by our tests."], "caution": "Some of these results are doubtful; see the notes after them.", "values": {"surface_energy_J_per_m2": 1.81, "ionisation_energy_eV": 6.16, "electron_affinity_eV": 1.93, "ionisation_energy_hse06_eV": 6.87, "electron_affinity_hse06_eV": 1.74, "gap_at_face_eV": 3.93, "filled_surface_states_above_valence_top_eV": 0.31, "tensile_surface_stress_averaged_over_directions_N_per_m": 0.7, "outer_atoms_move_out_from_slab_middle_A": {"O": {"least": -0.24, "greatest": 0.35}, "La": 0.07}}, "structure": {"cell": {"a": 5.36, "b": 7.572, "c": 5.374}, "sites": [["La", "4e", 0, 0.25, 0.4993], ["Al", "4a", 0, 0, 0], ["O", "4e", 0, 0.25, 0.9641], ["O", "8g", 0.25, 0.0183, 0.25]], "relaxed_in": "r²SCAN", "starting_structure": "a calculated one from the Open Quantum Materials Database", "slab": {"atoms": 100, "thickness_A": 21.9, "surface_cell": {"a": 5.37, "b": 9.28, "gamma": 90.0}}}, "ground_state": {"method": "r²SCAN", "program": "dft", "energy_above_hull_meV_per_atom": 0, "magnetic_order": "none"}, "notes_on_the_results": {"notes": ["Relaxing moves O atoms by up to 1.3 Å, so the values are of a face that has rearranged, and may no longer end as it was cut.", "The surface stress isn't converged with thickness: a thinner slab gives 0.1 N/m.", "The remaining notes are on the crystal's structure and ground state.", "The crystal's relaxation began in space group Pnma with 20 atoms in the primitive cell, and ended within 0.03 Å of the higher symmetry of space group Imma."]}, "run_times": {"this_property": ["The learned potential PET-OMat, first guess at the structure, which DFT may not use (10 atoms): 6 s on 4 vCPUs (AMD EPYC).", "The learned potential PET-OMat, screening and relaxations of candidate slabs, 4 runs (at most 128 atoms): from 29 s (1 face) to 5.0 min (12 faces) on 16 vCPUs, summing to 8.4 min.", "r²SCAN relaxation in a fixed cell, 6 runs (cell with vacuum): from 17 s (40 atoms, 9 k-points, 6 steps) to 86 s (100 atoms, 6 k-points, 7 steps) on 16 vCPUs (Intel Xeon), summing to 4.8 min.", "r²SCAN single point, 13 runs: from 14 s (40 atoms, 12 k-points, cell with vacuum) to 5.9 min (100 atoms, 64 k-points, cell with vacuum) on 16 vCPUs, summing to 14 min.", "r²SCAN single point, 7 runs: from 12 s (10 atoms, 112 k-points) to 47 s (40 atoms, 6 k-points, cell with vacuum) on 4 vCPUs (Intel Xeon), summing to 2.7 min.", "r²SCAN single point with band energies, 3 runs (12 k-points, cell with vacuum): from 56 s (60 atoms, bands at 29 k-points) to 3.1 min (100 atoms, bands at 18 k-points) on 16 vCPUs (Intel Xeon), summing to 5.0 min.", "r²SCAN single point with band energies, 2 runs (10 atoms, bands at 1 k-point): 8 s (48 k-points) and 11 s (4×4×4 k-mesh) on 4 vCPUs (Intel Xeon).", "HSE06 single point with band energies (10 atoms, 48 k-points, bands at 3 k-points): 9 s on 16 vCPUs (Intel Xeon).", "HSE06 single point with band energies (10 atoms, 48 k-points, bands at 1 k-point): 9 s on 16 vCPUs (AMD EPYC).", "HSE06 single point, 3 runs (6 k-points, cell with vacuum): from 54 s (40 atoms) to 2.3 min (60 atoms) on 16 vCPUs (Intel Xeon), summing to 4.7 min.", "Together these used 10 vCPU-hours.", "These runs were for 5 cuts of its faces together."]}}